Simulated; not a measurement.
{"formula": "RbMoO2F3", "space_group": "Imma", "property": "relaxed structure and formation energy", "method": {"name": "r²SCAN", "program": "dft", "known_error": "On oxides and halides in our tests, it missed measured formation enthalpies by 0.07 eV per atom and volumes by 1% on average. Its competing phases and elements may have used any of our builds. Put on one zero, their energies agreed within 0.13 meV per atom in nine of ten, but about one magnetic run in fifty ended in another state."}, "notes": ["A learned potential took the relaxation's first steps, and DFT finished it. No distortion of lower symmetry was looked for, except any that an order of spins or orbitals brings, so the crystal may be unstable against one.", "The hull is built from a list of measured and predicted phases of these elements, in the same method. Most of those were relaxed by a learned potential and then loosely by DFT, which in a few left the potential's cell as it was.", "In our tests the cohesive energies of 22 transition metals missed by 0.4 eV per atom on average, and a compound carries its elements' errors in proportion.", "A label such as F1 counts that element's sites, in the structure's order.", "The formation energy is relative to bcc Rb, bcc Mo, O₂ molecules and F₂ molecules.", "Our list of phases has no other structure of this formula, so none was compared.", "In a wide-gap oxide of Ti, V, Nb, Ta, Mo or W, the gap in r²SCAN is typically 0 to 15% below the measured edge of absorption, by our tests."], "values": {"formation_energy_eV_per_atom": -2.686, "energy_above_hull_meV_per_atom": 0, "cohesive_energy_eV_per_atom": 4.79, "band_gap_eV": 3.92, "gap_is_direct": false, "least_direct_gap_eV": 3.94, "density_g_per_cm3": 3.81, "volume_Å3_per_atom": 16.86, "magnetic_order": "none", "dimensions_of_bonding": 3, "is_polar": false, "nearest_neighbours_Å": {"Mo–O": 1.7, "Mo–F": 1.91, "Rb–O": 2.88}, "neighbours": {"Rb": "6 O (2 at 2.88 and 4 at 3.67 Å) and 6 F (2 at 3.02 and 4 at 3.08 Å)", "Mo": "2 O at 1.70 Å (102° apart) and 4 F (2 at 1.91 and 2 at 2.15 Å) [MoO₂F₄ octahedron, uneven bonds, angles 79 to 102°]", "O": "1 Mo at 1.70 Å and 3 Rb (1 at 2.88 and 2 at 3.67 Å)", "F1": "2 Mo at 2.15 Å (180° apart)", "F2": "1 Mo at 1.91 Å and 3 Rb (1 at 3.02 and 2 at 3.08 Å)"}, "lowest_mixture_of_other_formulas": [{"formula": "Rb2MoO2F4", "space_group": "Cmc2_1", "share_of_atoms": 0.551, "formation_energy_eV_per_atom": -2.793, "structure_is_from": "the Materials Project"}, {"formula": "RbMo2O2F9", "space_group": "P2/c", "share_of_atoms": 0.286, "formation_energy_eV_per_atom": -2.766, "structure_is_by_analogy": true}, {"formula": "MoO3", "space_group": "P2_1/c", "share_of_atoms": 0.163, "formation_energy_eV_per_atom": -2.069, "structure_is_from": "the Materials Project"}], "energy_above_that_mixture_meV_per_atom": -19}, "structure": {"cell": {"a": 5.518, "b": 6.337, "c": 13.496}, "sites": [["Rb", "4e", 0, 0.25, 0.6359], ["Mo", "4e", 0, 0.25, 0.1279], ["O", "8i", 0.2395, 0.25, 0.0493], ["F", "4c", 0.25, 0.25, 0.25], ["F", "8h", 0, 0.0428, 0.8377]], "relaxed_in": "r²SCAN", "before_relaxation": {"source": "a calculated one from the Open Quantum Materials Database", "space_group": "Imma", "cell": {"a": 5.365, "b": 6.134, "c": 13.203}, "sites": [["Rb", "4e", 0, 0.25, 0.641], ["Mo", "4e", 0, 0.25, 0.1232], ["O", "8i", 0.2494, 0.25, 0.0417], ["F", "4c", 0.25, 0.25, 0.25], ["F", "8h", 0, 0.0537, 0.8407]]}}, "notes_on_the_results": {"notes": ["Through its 2 O and 4 F, Mo shares corners with 2 Mo (Mo–F–Mo 180°). That count leaves out Rb.", "The MoO₃ in the mixture lies 28 meV per atom below a measured form, which is in space group Pnma (COD 9014987).", "The relaxed crystal is itself among the listed phases, one from OQMD.", "No moments survive from a start with parallel spins.", "The band gap is indirect, from the zone-boundary point k = (0, 0, 1) to a point near k = (0, 0.42, 0). The least direct gap lies at a point near k = (0, 0.44, 0). Here k is in the reciprocal axes of the conventional cell."]}, "run_times": {"relaxation_and_ground_state": ["The learned potential PET-MAD, first guess at the structure, which DFT may not use (14 atoms): 23 s on 4 vCPUs (AMD EPYC).", "r²SCAN single point, 2 runs (14 atoms): 9 s (160 k-points) and 10 s (48 k-points, spin-polarised) on 4 vCPUs (AMD EPYC).", "r²SCAN relaxation (14 atoms, 48 k-points, 7 steps): 13 s on 4 vCPUs (AMD EPYC).", "r²SCAN single point with band energies, 2 runs (14 atoms, 48 k-points): 10 s (bands at 19 k-points) and 13 s (bands at 62 k-points) on 4 vCPUs (AMD EPYC).", "Together these used 5.2 vCPU-minutes."]}}